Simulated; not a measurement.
{"material": "amorphous Nb₂O₅ on AlGaAs₂", "family": "amorphous insulators on silicon, germanium and other cubic channels", "design": {"channel": "AlGaAs2", "host": "Nb", "guest": null, "share": 0.4, "nitrogen": 0}, "what": "one periodic stack of amorphous Nb₂O₅ and AlGaAs₂(001), with two interfaces", "formula": "Al24Ga24Nb36As40O102", "method": "A stack is periodic, with two abrupt interfaces on AlGaAs₂(001), and has no native oxide, interlayer, hydrogen or fixed charge. Both of the channel's faces end in Al and Ga. The insulator has just enough extra anions to take the electrons of the faces' cut bonds. The channel is an unstrained, ordered cell of eight atoms, and not a random alloy. The insulator was melted and quenched between the faces by the learned potential PET-MAD, with every mass set to 25 u, under restraints that keep the channel whole, its back bonds free of anions, the anions apart and the film unpolarised. Then r²SCAN relaxed it for up to about eight steps at one k-point, with the channel's inner planes held, and lined up the two sides by the potentials at their atoms. The insulator's edges are medians over 6 cells of the glass alone, which PET-MAD quenched and r²SCAN relaxed. They are from PBE0 with 1/ε∞ of exact exchange, in one snapshot of PET-MAD's zero-point and 300 K vibrations. The channel's edges are HSE06's at r²SCAN's lattice, with the valence edge raised as spin–orbit coupling raises r²SCAN's. The code is our DFT code, but for the channel's lattice and spin–orbit shift and the glass's ε∞, which are VASP's.", "check_against_measurements": {"summary": "This method failed its check, against internal photoemission from one group on 12 channels and photoemission from seven groups on silicon. Between channels, a change in the insulator's conduction edge over the channel's valence edge was 0.68 eV off (root mean square), where 0.5 was allowed and predicting no change gives 0.70. A change of insulator was 0.69 eV off for electrons, against 0.64, and 0.87 for holes, against 0.92. Without silica, both were about twice as far off as predicting no change. Against internal photoemission, the conduction edges of insulators other than silica lay 0.5 eV too low on silicon, on average, and 0.5 eV too high on germanium. Barriers for holes were 0.7 eV too high on average, and Al₂O₃'s and HfO₂'s on silicon 0.9 to 2.3 eV too high. Nine of the alloy channels weren't compared, SiGe among them. The channel's gap, which the barrier for electrons subtracts, is unchecked, as are the density, the permittivity and the bonds.", "properties": {}}, "caveats": ["The potential feels no long-range field, and it sets where the ions near the interface end up, and so the interface's dipole. Melting eight pairs again in r²SCAN moved their mean barriers by up to 0.7 eV, and the standard errors leave that out.", "A stack has a gap if r²SCAN gives it over 0.3 eV at its one k-point. The others are averaged in, and the mean is unsound if they are the majority.", "By our own rule, a cell is partly crystallised if its cations' strongest Bragg peak is over half a perfect crystal's. Glassy ones have 0.15 to 0.4 of it, and some lie between.", "The hybrid's gaps of these glasses can miss those of real films by about 2 eV either way. Silica's is 9.9 eV against a measured 8.9 (Afanas'ev and Stesmans, 2000)."], "this_stack": {"electron_barrier_ev": 0.097, "hole_barrier_ev": 3.435, "r2scan_gap_at_one_k_point_ev": 1.178}, "mean_of_all_stacks": {"electron_barrier_ev": -0.38, "hole_barrier_ev": 3.913, "percent_with_a_gap": 60.0}, "partly_crystallised": false, "strongest_bragg_peak_of_the_cations": 0.306, "mean_atom_of_the_channel_faces": {"bonds_to_insulator_anions": 2.062, "bonds_to_insulator_cations": 0.0, "bonds_along_the_face": 0.0, "share_with_under_four_bonds": 0.0}, "largest_force_left_ev_angstrom": 0.276, "quench_ps": 13.8, "structure_from_learned_potential": {"lattice_angstrom": [[11.347, 0.0, 0.0], [0.0, 11.347, 0.0], [0.0, 0.0, 39.144]], "sites_fractional": [["Al", 0.0364, 0.0237, 0.3661], ["Ga", 0.23, 0.2338, 0.3607], ["Al", 0.9509, 0.464, 0.3681], ["Ga", 0.266, 0.7648, 0.3594], ["Al", 0.5485, 0.0493, 0.3684], ["Ga", 0.7599, 0.2507, 0.3578], ["Al", 0.5324, 0.516, 0.3592], ["Ga", 0.7297, 0.7373, 0.3502], ["As", 0.1145, 0.3812, 0.3296], ["As", 0.3859, 0.1269, 0.3297], ["As", 0.127, 0.8784, 0.3266], ["As", 0.3787, 0.6202, 0.3267], ["As", 0.6274, 0.3734, 0.3231], ["As", 0.8857, 0.1158, 0.3265], ["As", 0.6131, 0.8901, 0.3253], ["As", 0.8793, 0.6162, 0.3255], ["Al", 0.0011, 0.2504, 0.291], ["Ga", 0.2567, 0.0027, 0.2915], ["Al", 0.0023, 0.7504, 0.2906], ["Ga", 0.2453, 0.497, 0.2916], ["Al", 0.4973, 0.2493, 0.2899], ["Ga", 0.7537, 0.0012, 0.2901], ["Al", 0.4973, 0.7523, 0.2899], ["Ga", 0.7513, 0.4998, 0.2884], ["As", 0.1246, 0.125, 0.2537], ["As", 0.3754, 0.375, 0.2537], ["As", 0.1246, 0.625, 0.2537], ["As", 0.3754, 0.875, 0.2537], ["As", 0.6246, 0.125, 0.2537], ["As", 0.8754, 0.375, 0.2537], ["As", 0.6246, 0.625, 0.2537], ["As", 0.8754, 0.875, 0.2537], ["Al", 0.0, 0.0, 0.2174], ["Ga", 0.25, 0.25, 0.2174], ["Al", 0.0, 0.5, 0.2174], ["Ga", 0.25, 0.75, 0.2174], ["Al", 0.5, 0.0, 0.2174], ["Ga", 0.75, 0.25, 0.2174], ["Al", 0.5, 0.5, 0.2174], ["Ga", 0.75, 0.75, 0.2174], ["As", 0.1246, 0.375, 0.1812], ["As", 0.3754, 0.125, 0.1812], ["As", 0.1246, 0.875, 0.1812], ["As", 0.3754, 0.625, 0.1812], ["As", 0.6246, 0.375, 0.1812], ["As", 0.8754, 0.125, 0.1812], ["As", 0.6246, 0.875, 0.1812], ["As", 0.8754, 0.625, 0.1812], ["Al", 0.0, 0.25, 0.1449], ["Ga", 0.25, 0.0, 0.1449], ["Al", 0.0, 0.75, 0.1449], ["Ga", 0.25, 0.5, 0.1449], ["Al", 0.5, 0.25, 0.1449], ["Ga", 0.75, 0.0, 0.1449], ["Al", 0.5, 0.75, 0.1449], ["Ga", 0.75, 0.5, 0.1449], ["As", 0.1246, 0.125, 0.1087], ["As", 0.3754, 0.375, 0.1087], ["As", 0.1246, 0.625, 0.1087], ["As", 0.3754, 0.875, 0.1087], ["As", 0.6246, 0.125, 0.1087], ["As", 0.8754, 0.375, 0.1087], ["As", 0.6246, 0.625, 0.1087], ["As", 0.8754, 0.875, 0.1087], ["Al", 0.9993, 0.0015, 0.0734], ["Ga", 0.2504, 0.253, 0.0729], ["Al", 0.9986, 0.5059, 0.0718], ["Ga", 0.2494, 0.7518, 0.0717], ["Al", 0.4992, 0.9962, 0.0717], ["Ga", 0.7471, 0.2527, 0.0734], ["Al", 0.5004, 0.4993, 0.0726], ["Ga", 0.7456, 0.7511, 0.0718], ["As", 0.1211, 0.374, 0.0385], ["As", 0.3807, 0.1303, 0.0363], ["As", 0.1203, 0.8786, 0.0355], ["As", 0.3829, 0.6297, 0.0372], ["As", 0.6188, 0.3708, 0.0355], ["As", 0.8749, 0.1293, 0.0404], ["As", 0.6138, 0.8637, 0.0341], ["As", 0.8794, 0.6411, 0.0345], ["Al", 0.9865, 0.2577, 0.0015], ["Ga", 0.2163, 0.0415, 0.0061], ["Al", 0.9646, 0.8032, 0.997], ["Ga", 0.2576, 0.4942, 0.0075], ["Al", 0.5433, 0.2054, 0.9993], ["Ga", 0.7563, 0.9946, 0.0077], ["Al", 0.4892, 0.7415, 0.9927], ["Ga", 0.7662, 0.4885, 0.0065], ["O", 0.3897, 0.3825, 0.4791], ["O", 0.1202, 0.4879, 0.8747], ["O", 0.7025, 0.5673, 0.8911], ["O", 0.8988, 0.7592, 0.4518], ["O", 0.8507, 0.914, 0.8727], ["O", 0.5123, 0.5068, 0.6214], ["Nb", 0.6029, 0.6202, 0.4261], ["Nb", 0.4365, 0.5146, 0.5047], ["O", 0.6148, 0.3186, 0.8397], ["Nb", 0.2511, 0.3499, 0.7958], ["O", 0.5845, 0.1728, 0.6431], ["O", 0.7061, 0.0056, 0.7824], ["O", 0.8736, 0.3911, 0.8905], ["O", 0.72, 0.4061, 0.5166], ["O", 0.6168, 0.9099, 0.7314], ["O", 0.1392, 0.2903, 0.8324], ["O", 0.7445, 0.4975, 0.9581], ["O", 0.5671, 0.5852, 0.5321], ["O", 0.738, 0.2628, 0.9381], ["O", 0.059, 0.2231, 0.8951], ["Nb", 0.413, 0.4084, 0.5902], ["O", 0.0339, 0.0068, 0.9307], ["O", 0.9704, 0.2542, 0.9547], ["Nb", 0.7503, 0.5482, 0.714], ["O", 0.4348, 0.6713, 0.423], ["O", 0.7707, 0.0173, 0.4387], ["Nb", 0.718, 0.5479, 0.5476], ["O", 0.3804, 0.2492, 0.8216], ["O", 0.9451, 0.6145, 0.7897], ["O", 0.6569, 0.1508, 0.3814], ["O", 0.319, 0.431, 0.9015], ["O", 0.2018, 0.713, 0.4003], ["O", 0.4345, 0.0304, 0.7672], ["O", 0.2441, 0.7123, 0.8478], ["O", 0.5142, 0.2796, 0.5802], ["O", 0.7561, 0.1535, 0.5872], ["Nb", 0.9543, 0.5991, 0.4476], ["O", 0.7159, 0.6313, 0.5937], ["O", 0.5571, 0.4741, 0.7731], ["Nb", 0.9484, 0.4686, 0.7777], ["Nb", 0.0933, 0.6284, 0.9416], ["O", 0.3267, 0.841, 0.4516], ["Nb", 0.3787, 0.3275, 0.937], ["O", 0.5605, 0.6609, 0.9615], ["O", 0.6144, 0.7783, 0.4376], ["O", 0.9103, 0.4608, 0.4726], ["Nb", 0.2579, 0.6588, 0.4413], ["O", 0.1057, 0.4172, 0.777], ["Nb", 0.6751, 0.5216, 0.6262], ["O", 0.7622, 0.5647, 0.4362], ["O", 0.659, 0.144, 0.7125], ["Nb", 0.9062, 0.8094, 0.84], ["O", 0.9029, 0.6538, 0.8587], ["Nb", 0.3636, 0.9344, 0.9354], ["O", 0.8504, 0.3596, 0.3794], ["Nb", 0.6533, 0.362, 0.7939], ["O", 0.5277, 0.0041, 0.4125], ["O", 0.8113, 0.7598, 0.9261], ["O", 0.8736, 0.8752, 0.7376], ["Nb", 0.5962, 0.0578, 0.7531], ["O", 0.2533, 0.0238, 0.9587], ["O", 0.473, 0.0569, 0.836], ["O", 0.2896, 0.9034, 0.8937], ["Nb", 0.8948, 0.8852, 0.9215], ["O", 0.7918, 0.807, 0.8064], ["O", 0.5091, 0.466, 0.4017], ["O", 0.3858, 0.8182, 0.9678], ["O", 0.2427, 0.2364, 0.9395], ["O", 0.3021, 0.4739, 0.8297], ["Nb", 0.451, 0.8501, 0.4233], ["O", 0.8807, 0.377, 0.9947], ["Nb", 0.2931, 0.5553, 0.872], ["Nb", 0.0433, 0.3538, 0.8643], ["O", 0.7396, 0.5903, 0.6672], ["O", 0.7269, 0.2797, 0.4523], ["O", 0.5837, 0.0778, 0.4799], ["Nb", 0.813, 0.517, 0.8577], ["O", 0.7181, 0.5131, 0.8214], ["O", 0.3474, 0.4146, 0.9761], ["Nb", 0.1764, 0.8523, 0.8575], ["O", 0.7043, 0.3565, 0.6483], ["O", 0.8963, 0.5006, 0.7276], ["O", 0.2951, 0.3588, 0.6126], ["O", 0.4479, 0.6192, 0.8891], ["Nb", 0.8553, 0.8885, 0.4233], ["O", 0.9875, 0.5502, 0.4044], ["Nb", 0.6613, 0.2529, 0.6042], ["O", 0.6367, 0.1381, 0.8854], ["O", 0.3491, 0.6326, 0.4889], ["O", 0.3317, 0.4108, 0.7569], ["O", 0.8057, 0.3613, 0.7765], ["O", 0.7841, 0.8178, 0.3879], ["O", 0.2389, 0.1893, 0.7784], ["O", 0.1042, 0.6374, 0.4638], ["O", 0.6505, 0.0999, 0.9867], ["Nb", 0.8504, 0.3856, 0.9417], ["O", 0.503, 0.2407, 0.4328], ["Nb", 0.3403, 0.0868, 0.8036], ["O", 0.0196, 0.773, 0.9555], ["O", 0.4634, 0.3084, 0.6968], ["O", 0.3003, 0.2993, 0.3995], ["Nb", 0.4712, 0.4406, 0.7311], ["O", 0.048, 0.8594, 0.8221], ["O", 0.1627, 0.595, 0.9821], ["O", 0.6292, 0.6289, 0.376], ["Nb", 0.7473, 0.8407, 0.7583], ["O", 0.9331, 0.4166, 0.8294], ["O", 0.7735, 0.0122, 0.9302], ["Nb", 0.7446, 0.4256, 0.4704], ["O", 0.5895, 0.2272, 0.7733], ["O", 0.5013, 0.2254, 0.957], ["O", 0.9863, 0.5068, 0.9377], ["Nb", 0.5702, 0.5769, 0.9199], ["Nb", 0.0949, 0.1516, 0.9383], ["O", 0.7156, 0.6734, 0.7416], ["O", 0.5296, 0.4281, 0.9267], ["O", 0.2176, 0.6457, 0.9124], ["Nb", 0.6526, 0.1168, 0.9321], ["Nb", 0.6107, 0.2598, 0.6829], ["O", 0.4163, 0.2255, 0.8934], ["O", 0.8641, 0.907, 0.9827], ["O", 0.579, 0.512, 0.4668], ["O", 0.3886, 0.854, 0.3802], ["O", 0.9852, 0.9501, 0.4026], ["O", 0.7232, 0.4153, 0.5878], ["O", 0.5082, 0.0042, 0.931], ["O", 0.2438, 0.9812, 0.8271], ["O", 0.4667, 0.5716, 0.7095], ["O", 0.282, 0.5053, 0.4316], ["Nb", 0.5098, 0.199, 0.8573], ["O", 0.6556, 0.409, 0.7149], ["O", 0.1003, 0.1463, 0.9916], ["O", 0.0486, 0.8218, 0.8871], ["Nb", 0.6317, 0.1284, 0.4414], ["Nb", 0.4018, 0.3679, 0.4285], ["O", 0.3642, 0.4707, 0.5474], ["O", 0.8225, 0.6254, 0.5249], ["O", 0.1321, 0.1277, 0.3782]]}, "structure_after_r2scan": {"lattice_angstrom": [[11.347, 0.0, 0.0], [0.0, 11.347, 0.0], [0.0, 0.0, 39.144]], "sites_fractional": [["Al", 0.0365, 0.0246, 0.3657], ["Ga", 0.2302, 0.2336, 0.3589], ["Al", 0.9516, 0.466, 0.3673], ["Ga", 0.268, 0.7619, 0.3601], ["Al", 0.5502, 0.0484, 0.3691], ["Ga", 0.7605, 0.2516, 0.3581], ["Al", 0.5338, 0.5166, 0.361], ["Ga", 0.7289, 0.7374, 0.3514], ["As", 0.1147, 0.3821, 0.3291], ["As", 0.3871, 0.1255, 0.3297], ["As", 0.1281, 0.8762, 0.3274], ["As", 0.3799, 0.6183, 0.3274], ["As", 0.6267, 0.3742, 0.3241], ["As", 0.885, 0.1157, 0.3267], ["As", 0.6131, 0.8893, 0.3258], ["As", 0.8775, 0.6176, 0.3257], ["Al", 0.0006, 0.2502, 0.2909], ["Ga", 0.2568, 0.0017, 0.2916], ["Al", 0.0024, 0.7506, 0.2906], ["Ga", 0.2462, 0.4973, 0.2912], ["Al", 0.4978, 0.2495, 0.29], ["Ga", 0.7533, 0.0006, 0.2901], ["Al", 0.4969, 0.7517, 0.2901], ["Ga", 0.7505, 0.4995, 0.2885], ["As", 0.1246, 0.125, 0.2537], ["As", 0.3754, 0.375, 0.2537], ["As", 0.1246, 0.625, 0.2537], ["As", 0.3754, 0.875, 0.2537], ["As", 0.6246, 0.125, 0.2537], ["As", 0.8754, 0.375, 0.2537], ["As", 0.6246, 0.625, 0.2537], ["As", 0.8754, 0.875, 0.2537], ["Al", 0.0, 0.0, 0.2174], ["Ga", 0.25, 0.25, 0.2174], ["Al", 0.0, 0.5, 0.2174], ["Ga", 0.25, 0.75, 0.2174], ["Al", 0.5, 0.0, 0.2174], ["Ga", 0.75, 0.25, 0.2174], ["Al", 0.5, 0.5, 0.2174], ["Ga", 0.75, 0.75, 0.2174], ["As", 0.1246, 0.375, 0.1812], ["As", 0.3754, 0.125, 0.1812], ["As", 0.1246, 0.875, 0.1812], ["As", 0.3754, 0.625, 0.1812], ["As", 0.6246, 0.375, 0.1812], ["As", 0.8754, 0.125, 0.1812], ["As", 0.6246, 0.875, 0.1812], ["As", 0.8754, 0.625, 0.1812], ["Al", 0.0, 0.25, 0.1449], ["Ga", 0.25, 0.0, 0.1449], ["Al", 0.0, 0.75, 0.1449], ["Ga", 0.25, 0.5, 0.1449], ["Al", 0.5, 0.25, 0.1449], ["Ga", 0.75, 0.0, 0.1449], ["Al", 0.5, 0.75, 0.1449], ["Ga", 0.75, 0.5, 0.1449], ["As", 0.1246, 0.125, 0.1087], ["As", 0.3754, 0.375, 0.1087], ["As", 0.1246, 0.625, 0.1087], ["As", 0.3754, 0.875, 0.1087], ["As", 0.6246, 0.125, 0.1087], ["As", 0.8754, 0.375, 0.1087], ["As", 0.6246, 0.625, 0.1087], ["As", 0.8754, 0.875, 0.1087], ["Al", 0.9981, 0.001, 0.0725], ["Ga", 0.2475, 0.2566, 0.0721], ["Al", 0.9978, 0.5056, 0.0718], ["Ga", 0.2487, 0.7503, 0.0712], ["Al", 0.4969, 0.9977, 0.0722], ["Ga", 0.7505, 0.2502, 0.0733], ["Al", 0.4976, 0.4997, 0.0718], ["Ga", 0.747, 0.7508, 0.0721], ["As", 0.116, 0.3774, 0.036], ["As", 0.3756, 0.1278, 0.0356], ["As", 0.1142, 0.8731, 0.0337], ["As", 0.3733, 0.6233, 0.0344], ["As", 0.6222, 0.3701, 0.0358], ["As", 0.8778, 0.1306, 0.0373], ["As", 0.6144, 0.8668, 0.0351], ["As", 0.8789, 0.6382, 0.0337], ["Al", 0.9883, 0.2608, 0.9967], ["Ga", 0.208, 0.0383, 0.0058], ["Al", 0.9656, 0.7886, 0.9932], ["Ga", 0.2353, 0.5053, 0.0004], ["Al", 0.5459, 0.203, 0.0024], ["Ga", 0.7537, 0.995, 0.0062], ["Al", 0.4915, 0.7442, 0.9957], ["Ga", 0.7688, 0.4851, 0.0054], ["O", 0.3936, 0.3773, 0.4797], ["O", 0.1341, 0.4636, 0.8726], ["O", 0.7164, 0.4935, 0.8954], ["O", 0.9008, 0.759, 0.4509], ["O", 0.883, 0.8724, 0.8776], ["O", 0.5614, 0.5106, 0.6219], ["Nb", 0.6057, 0.6205, 0.4286], ["Nb", 0.4367, 0.503, 0.5066], ["O", 0.6682, 0.3119, 0.8374], ["Nb", 0.2803, 0.3323, 0.8004], ["O", 0.6011, 0.1675, 0.6421], ["O", 0.752, 0.9963, 0.7823], ["O", 0.8948, 0.3561, 0.887], ["O", 0.7276, 0.3842, 0.5194], ["O", 0.6581, 0.8959, 0.733], ["O", 0.1515, 0.2701, 0.828], ["O", 0.7454, 0.5047, 0.9578], ["O", 0.5656, 0.5441, 0.5439], ["O", 0.7298, 0.2693, 0.936], ["O", 0.0793, 0.2048, 0.8918], ["Nb", 0.4421, 0.4302, 0.5898], ["O", 0.0059, 0.0053, 0.9282], ["O", 0.9763, 0.2576, 0.9491], ["Nb", 0.7936, 0.5243, 0.7198], ["O", 0.4376, 0.6704, 0.4242], ["O", 0.7683, 0.0188, 0.4392], ["Nb", 0.7281, 0.5285, 0.5486], ["O", 0.4145, 0.2326, 0.8271], ["O", 0.9929, 0.6199, 0.7973], ["O", 0.6574, 0.151, 0.3817], ["O", 0.3482, 0.3949, 0.8951], ["O", 0.2078, 0.7068, 0.4012], ["O", 0.481, 0.0221, 0.7694], ["O", 0.2907, 0.6883, 0.8441], ["O", 0.5309, 0.2931, 0.5802], ["O", 0.7552, 0.1372, 0.5829], ["Nb", 0.9538, 0.5977, 0.4473], ["O", 0.7664, 0.6111, 0.593], ["O", 0.5613, 0.4612, 0.7718], ["Nb", 0.988, 0.4796, 0.7794], ["Nb", 0.0878, 0.6318, 0.929], ["O", 0.3263, 0.8368, 0.4524], ["Nb", 0.3746, 0.3113, 0.9364], ["O", 0.5677, 0.6649, 0.9654], ["O", 0.6169, 0.7791, 0.4384], ["O", 0.9167, 0.454, 0.4711], ["Nb", 0.2595, 0.6576, 0.4432], ["O", 0.1373, 0.4191, 0.7799], ["Nb", 0.722, 0.5081, 0.6281], ["O", 0.7643, 0.5654, 0.4379], ["O", 0.6837, 0.1339, 0.7113], ["Nb", 0.9383, 0.7737, 0.8441], ["O", 0.8972, 0.6201, 0.8628], ["Nb", 0.3558, 0.9317, 0.9369], ["O", 0.853, 0.3606, 0.3788], ["Nb", 0.6775, 0.3686, 0.7898], ["O", 0.5295, 0.002, 0.413], ["O", 0.7491, 0.7507, 0.9241], ["O", 0.9128, 0.8567, 0.7407], ["Nb", 0.6381, 0.046, 0.7533], ["O", 0.2248, 0.9979, 0.9584], ["O", 0.524, 0.0475, 0.8375], ["O", 0.2938, 0.878, 0.896], ["Nb", 0.8434, 0.8726, 0.9278], ["O", 0.8266, 0.7918, 0.8096], ["O", 0.5118, 0.4659, 0.4037], ["O", 0.3932, 0.8236, 0.9696], ["O", 0.2667, 0.1908, 0.9302], ["O", 0.3319, 0.4548, 0.8294], ["Nb", 0.4515, 0.8491, 0.4242], ["O", 0.8805, 0.3765, 0.9886], ["Nb", 0.3354, 0.5427, 0.8745], ["Nb", 0.0555, 0.3343, 0.8618], ["O", 0.7839, 0.5608, 0.6718], ["O", 0.7212, 0.2868, 0.4528], ["O", 0.5791, 0.0819, 0.4798], ["Nb", 0.8134, 0.4824, 0.8566], ["O", 0.7262, 0.5147, 0.819], ["O", 0.3024, 0.3998, 0.9693], ["Nb", 0.2109, 0.8194, 0.8551], ["O", 0.7322, 0.3397, 0.6475], ["O", 0.953, 0.5145, 0.7291], ["O", 0.335, 0.3916, 0.6178], ["O", 0.4847, 0.5957, 0.8894], ["Nb", 0.8564, 0.8915, 0.4237], ["O", 0.9873, 0.5539, 0.4038], ["Nb", 0.6758, 0.2443, 0.6025], ["O", 0.6839, 0.1221, 0.8836], ["O", 0.3566, 0.6257, 0.4903], ["O", 0.3507, 0.3698, 0.7572], ["O", 0.8172, 0.4065, 0.7647], ["O", 0.7853, 0.8231, 0.388], ["O", 0.279, 0.1623, 0.7834], ["O", 0.1047, 0.6356, 0.464], ["O", 0.6513, 0.1035, 0.9846], ["Nb", 0.8496, 0.3831, 0.9371], ["O", 0.4985, 0.2367, 0.4312], ["Nb", 0.3833, 0.0672, 0.8071], ["O", 0.9907, 0.7619, 0.9486], ["O", 0.4793, 0.2888, 0.695], ["O", 0.3019, 0.3064, 0.3967], ["Nb", 0.476, 0.4207, 0.7288], ["O", 0.0756, 0.8454, 0.826], ["O", 0.1488, 0.6082, 0.9723], ["O", 0.6307, 0.6289, 0.3778], ["Nb", 0.7856, 0.8271, 0.7613], ["O", 0.9393, 0.3993, 0.8251], ["O", 0.7379, 0.9978, 0.9325], ["Nb", 0.7504, 0.427, 0.4739], ["O", 0.6372, 0.2192, 0.7736], ["O", 0.4989, 0.2267, 0.961], ["O", 0.979, 0.5135, 0.9296], ["Nb", 0.6007, 0.5671, 0.9283], ["Nb", 0.0937, 0.1325, 0.9357], ["O", 0.7517, 0.6569, 0.7428], ["O", 0.5176, 0.4435, 0.9397], ["O", 0.2484, 0.6107, 0.9104], ["Nb", 0.6277, 0.1315, 0.9309], ["Nb", 0.631, 0.2519, 0.6823], ["O", 0.5008, 0.2254, 0.8993], ["O", 0.8552, 0.892, 0.982], ["O", 0.5848, 0.5172, 0.4714], ["O", 0.3899, 0.8512, 0.3812], ["O", 0.9855, 0.9547, 0.4031], ["O", 0.7564, 0.3985, 0.5883], ["O", 0.492, 0.0148, 0.9301], ["O", 0.2921, 0.9505, 0.8283], ["O", 0.4355, 0.5475, 0.709], ["O", 0.2843, 0.5029, 0.4339], ["Nb", 0.5663, 0.1919, 0.8565], ["O", 0.6639, 0.4033, 0.7121], ["O", 0.1019, 0.1502, 0.988], ["O", 0.0886, 0.7452, 0.8834], ["Nb", 0.6321, 0.1313, 0.4417], ["Nb", 0.4004, 0.3659, 0.4278], ["O", 0.3578, 0.464, 0.5483], ["O", 0.7961, 0.6021, 0.5143], ["O", 0.1342, 0.128, 0.3772]]}, "definitions": "The barrier for holes is the channel's valence edge less the insulator's, and that for electrons is the insulator's conduction edge less the channel's. By our own rule, the glass's valence edge passes over one filled level for every 20 anions, which in oxides usually puts it 0.2 to 0.7 eV under the highest, and with nitrogen can put it further. Its conduction edge passes over up to as many empty levels that are spread over fewer than ten atoms.", "run_times": ["r²SCAN and HSE06 on the channel's crystal in our DFT code (8 atoms): 41 s on 16 vCPUs (AMD EPYC).", "melt, quench and vibrations of the glass with PET-MAD, 6 runs (98 atoms): 1,696 to 1,790 s each on 4 vCPUs (Intel Xeon).", "r²SCAN relaxation of the glass in our DFT code, 6 runs (98 atoms): 217 to 749 s each on 16 vCPUs (AMD EPYC, Intel Xeon).", "levels of the glass in our DFT code, once with HSE06 and twice with dielectric-dependent PBE0, 6 runs (98 atoms): 242 to 459 s each on 16 vCPUs (AMD EPYC).", "melt and quench of the insulator on the channel with PET-MAD, 10 runs (226 atoms): 502 to 2,036 s each on 16 vCPUs (AMD EPYC, Intel Xeon).", "r²SCAN relaxation of the stack in our DFT code, 10 runs (226 atoms): 325 to 538 s each on 16 vCPUs (AMD EPYC, Intel Xeon)."]}